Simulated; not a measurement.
{"conductor": "RuAl (CsCl type)", "boundary": "Σ7 (321)[-111] symmetric tilt boundary", "disorientation_deg": 38.2, "guest": "Ni in place of Ru", "series": ["The resistance that guests add to the Σ7 (321)[-111] symmetric tilt boundary of RuAl (CsCl type)", "The resistance that Ni adds to conductors' grain boundaries"], "method": "Landauer transmission at zero bias between two semi-infinite perfect crystals, from plane-wave PAW DFT in our DFT code, in r²SCAN, PBEsol and LAK (the meta-GGA of Lebeda, Aschebrock and Kümmel), all on one structure. The junction's potential comes from a slab of 122 atoms, with about 15 Å or more of each crystal, k-points that span 38 Å or more, a Gaussian smearing of 0.1 eV and no search for lower electronic states. Each crystal's potential comes from a bulk run of its own. The plane waves fade out smoothly around 480 eV in r²SCAN, 360 eV in PBEsol and 570 eV in LAK. The conductance per area, G, is averaged over the electrons' energies at 300 K, with the atoms at rest, and is summed over 572 inequivalent k-points in r²SCAN, which the program refined. With G₁ and G₂ the perfect crystals' ballistic conductances, the specific resistance is 1/G − (1/G₁ + 1/G₂)/2, a formula that takes the arriving electrons' directions to be randomised. 1 fΩ m² is 10⁻¹⁵ Ω m². Those sizes and methods are of the cell with 3.0 guests per nm². The clean boundary has the same cutoffs, in its own repeat.", "structure_found_by": "The clean boundary is flat, ordered and at 0 K. 764 trials on interatomic potentials, ranked by the learned potential PET-MAD, proposed its forms, at the crystal's own composition. r²SCAN relaxed the best in a periodic bicrystal, whose boundaries are about 12 Å apart, and this is the lowest that ended soundly, or the simplest that ties with it. It was then set between two perfect crystals at r²SCAN's lattice, which were held at the offset of that bicrystal's grains, and r²SCAN relaxed the 19 Å between them again, in a slab with about 7 Å or more of each. At 1.0 guests per nm², a learned potential proposed the guest's sites, r²SCAN relaxed 7 of them, and the lowest sound one was taken. Each denser cell starts from that site in a smaller repeat, with no new search, so it needn't be the lowest form at its coverage, and whether it would form wasn't calculated. Every cell was relaxed as a bicrystal with guests at one of its two boundaries, whose grains could part and slide, and then between perfect crystals as the clean one was. The guests are an ordered array, and not a random one. The dilute guest had no moment over 0.1 μB, so no cell has spin.", "tests": "On 15 ordered grain boundaries in 11 conductors, 25 Å of each crystal in the slab changed the resistance by at most 0.5%. Relaxing a region about 10 Å thicker around each of those boundaries changed its resistance by at most 2%. As a second code, SIESTA with TBtrans repeated 200 of our smaller ordered boundaries in PBEsol, on the same structures and by the same formula. Of those, 95 had a guest, and 183 were drawn at random. It gave no result on 2 more. Our DFT code's whole resistance differed from SIESTA's by a median 1.3%, and by at most 20%. In seven null tests, in which the guest was the host's own atom in a shaken supercell, the resistance came within 1.5% of the clean boundary's, and our margin for a real change is twice that. Without the refined run, what the guests add in the main method moved by a median 0.2% of the clean boundary's resistance, and by at most 3%, in 51 cells of 19 cases. A null test at copper's coherent twin was then 3.6% off, so without that run the margin is 7% at a boundary that reflects under a tenth.", "lab_check": "We found no usable measurement of what a known amount of an impurity adds to a boundary's resistance. On elemental metals' clean boundaries this method missed its lab check, as in earlier studies, since real polycrystals resisted up to several times as much.", "the_dilute_site": {"about": "In r²SCAN, PBEsol and RPBE, on r²SCAN's structures, scaled to each method's lattice, at a fixed length and at 0 K. A negative energy favours the boundary over the guest's lowest such site in the bulk. In 20 tests, twice the area moved such an energy by about 0.04 eV on average (3 to 6% of the mean size), and by 0.2 eV at most. The lab check above isn't of these energies.", "sort": "in place of Ru", "distance_from_the_boundary's_plane_A": 0.08, "segregation_energy_eV": {"r²SCAN": -0.52, "PBEsol": -0.56, "RPBE": -0.45}}, "by_coverage": [{"guests_per_nm2": 1.0, "guests'_spacing_along_their_rows_and_between_those_A": [9.4, 10.6], "doubts": ["Some of these results are doubtful; see the notes after them."], "results": {"r²SCAN": {"specific_resistance_fOhm_m2": 0.945, "conductance_per_fOhm_m2": 0.5965, "perfect_crystal's_ballistic_conductance_per_fOhm_m2": 1.37, "percent_of_channels_reflected": 56.4, "program's_estimate_of_the_k_sum's_error_in_the_conductance_percent": 0.9}, "PBEsol": {"specific_resistance_fOhm_m2": 0.919, "conductance_per_fOhm_m2": 0.6057, "perfect_crystal's_ballistic_conductance_per_fOhm_m2": 1.37, "percent_of_channels_reflected": 55.7, "program's_estimate_of_the_k_sum's_error_in_the_conductance_percent": 0.9}, "LAK": {"specific_resistance_fOhm_m2": 0.974, "conductance_per_fOhm_m2": 0.5855, "perfect_crystal's_ballistic_conductance_per_fOhm_m2": 1.36, "percent_of_channels_reflected": 57.1, "program's_estimate_of_the_k_sum's_error_in_the_conductance_percent": 0.7}}, "clean_boundary's_specific_resistance_fOhm_m2": {"r²SCAN": 1.12, "PBEsol": 1.07, "LAK": 1.18}, "added_resistance_fOhm_m2": {"r²SCAN": -0.17, "PBEsol": -0.15, "LAK": -0.21}, "added_as_percent_of_the_clean": {"r²SCAN": -16, "PBEsol": -14, "LAK": -17}, "agreement": "All 3 methods with a value have it lower the resistance, by 14% to 17%.", "in_r²SCAN": {"guest's_neighbours_within_1.25_times_its_shortest_bonds_A": {"Al": [2.41, 2.41, 2.45, 2.46, 2.48, 2.5, 2.64], "Ru": [2.74, 2.74, 2.79, 2.79, 2.99]}, "widening_over_the_clean_boundary_A": -0.05, "grains'_slide_from_the_start_A": 0.16, "largest_change_in_a_distance_under_3.5_A_from_the_start_A": 0.18, "guest's_Bader_charge_e": -1.66}, "notes_on_the_results": {"doubts": ["In r²SCAN and PBEsol and LAK this cell or the clean one lacks the second, refined self-consistent run, so their difference is less sure."]}}, {"guests_per_nm2": 3.0, "guests'_spacing_along_their_rows_and_between_those_A": [5.2, 6.5], "doubts": ["Some of these results are doubtful; see the notes after them."], "results": {"r²SCAN": {"specific_resistance_fOhm_m2": 0.901, "conductance_per_fOhm_m2": 0.6128, "perfect_crystal's_ballistic_conductance_per_fOhm_m2": 1.37, "percent_of_channels_reflected": 55.2, "program's_estimate_of_the_k_sum's_error_in_the_conductance_percent": 0.7}, "PBEsol": {"specific_resistance_fOhm_m2": 0.871, "conductance_per_fOhm_m2": 0.6245, "perfect_crystal's_ballistic_conductance_per_fOhm_m2": 1.37, "percent_of_channels_reflected": 54.4, "program's_estimate_of_the_k_sum's_error_in_the_conductance_percent": 0.8}, "LAK": {"specific_resistance_fOhm_m2": 0.936, "conductance_per_fOhm_m2": 0.5988, "perfect_crystal's_ballistic_conductance_per_fOhm_m2": 1.36, "percent_of_channels_reflected": 56.1, "program's_estimate_of_the_k_sum's_error_in_the_conductance_percent": 0.8}}, "clean_boundary's_specific_resistance_fOhm_m2": {"r²SCAN": 1.12, "PBEsol": 1.07, "LAK": 1.18}, "added_resistance_fOhm_m2": {"r²SCAN": -0.22, "PBEsol": -0.2, "LAK": -0.24}, "added_as_percent_of_the_clean": {"r²SCAN": -19, "PBEsol": -19, "LAK": -21}, "agreement": "All 3 methods with a value have it lower the resistance, by 19% to 21%.", "in_r²SCAN": {"guest's_neighbours_within_1.25_times_its_shortest_bonds_A": {"Al": [2.39, 2.39, 2.44, 2.44, 2.51, 2.52, 2.66], "Ru": [2.74, 2.74, 2.8, 2.8, 2.98]}, "widening_over_the_clean_boundary_A": -0.12, "grains'_slide_from_the_start_A": 0.19, "largest_change_in_a_distance_under_3.5_A_from_the_start_A": 0.1, "guest's_Bader_charge_e": -1.68}, "notes_on_the_results": {"doubts": ["In r²SCAN and PBEsol and LAK this cell or the clean one lacks the second, refined self-consistent run, so their difference is less sure."]}}], "the_boundary": {"about": "In r²SCAN, for the clean boundary in the periodic bicrystal. A bond joins unlike atoms within 3.23 Å. An atom is disturbed if its neighbours lie, as a root mean square, over a tenth of the shortest bond from their places in either grain.", "lattice_constants_A": [2.983, 2.983, 2.983], "energy_J_m2": 1.542, "excess_volume_A3_per_A2": 0.24, "repeat's_area_A2": 33.3, "the_boundary's_plane_is": "no mirror or glide plane", "disturbed_atoms_per_nm2": 36.0, "net_bonds_missing_per_nm2": 9.0, "shortest_distances_A": {"bicrystal": {"Al–Al": 2.7, "Al–Ru": 2.43, "Ru–Ru": 2.59}, "bulk": {"Al–Al": 2.98, "Al–Ru": 2.58, "Ru–Ru": 2.98}}}, "structure_at_3.0_guests_per_nm2": {"guest's_place_among_the_atoms_between_counted_from_0": 21, "repeat_in_the_plane_A": [[5.1668, 0.0, 0.0], [1.7223, 6.4441, 0.0]], "lower_crystal": {"fills_the_heights_below_A": 3.225, "vectors_A": [[-5.1668, 0.0, 0.0], [-1.7223, -6.4441, 0.0], [1.7223, 2.3015, 0.7972]], "atoms_A": [["Ru", 1.773, 6.336, 6.015], ["Al", 2.634, 6.796, 8.407]]}, "atoms_between_A": [["Al", 6.073, 5.878, 3.622], ["Ru", 3.493, 5.877, 3.621], ["Al", 0.923, 1.741, 4.434], ["Ru", 3.503, 1.737, 4.43], ["Al", 2.619, 4.029, 5.216], ["Ru", 5.204, 4.034, 5.21], ["Al", 4.351, 6.345, 6.009], ["Ru", 1.768, 6.344, 6.003], ["Ru", 1.778, 2.197, 6.841], ["Al", 4.377, 2.2, 6.852], ["Al", 6.067, 4.496, 7.573], ["Ru", 3.49, 4.492, 7.589], ["Al", 0.893, 0.337, 8.387], ["Ru", 3.486, 0.355, 8.393], ["Al", 2.746, 2.682, 9.233], ["Ru", 5.309, 2.678, 9.308], ["Al", 4.286, 4.937, 9.921], ["Ru", 1.712, 4.906, 9.972], ["Al", 4.394, 0.851, 10.69], ["Ru", 1.832, 0.911, 10.775], ["Al", 2.686, 5.438, 12.057], ["Ni", 5.198, 5.489, 12.056], ["Ru", 3.503, 3.037, 12.056], ["Al", 0.91, 3.132, 12.051], ["Ru", 1.825, 0.913, 13.341], ["Al", 4.389, 0.85, 13.423], ["Ru", 1.711, 4.905, 14.142], ["Al", 4.285, 4.937, 14.192], ["Ru", 5.31, 2.677, 14.803], ["Al", 2.748, 2.682, 14.881], ["Ru", 3.487, 0.354, 15.721], ["Al", 0.892, 0.333, 15.728], ["Ru", 3.492, 4.491, 16.525], ["Al", 6.068, 4.494, 16.539], ["Al", 4.378, 2.199, 17.261], ["Ru", 1.78, 2.195, 17.272], ["Ru", 1.767, 6.342, 18.11], ["Al", 4.35, 6.345, 18.103], ["Al", 2.619, 4.027, 18.898], ["Ru", 5.203, 4.034, 18.902], ["Al", 0.924, 1.739, 19.678], ["Ru", 3.503, 1.737, 19.683], ["Al", 6.075, 5.877, 20.492], ["Ru", 3.493, 5.875, 20.49], ["Al", 4.356, 3.573, 21.287], ["Ru", 1.775, 3.572, 21.287]], "upper_crystal": {"fills_the_heights_above_A": 21.683, "vectors_A": [[5.1668, 0.0, 0.0], [1.7223, 6.4441, 0.0], [-1.7223, -2.3015, 0.7972]], "atoms_A": [["Ru", 3.5, 0.35, 15.704], ["Al", 2.639, -0.11, 18.095]]}}, "run_times": ["r²SCAN relaxation between two leads, in our DFT code (82 atoms): 14 s on one H200.", "r²SCAN relaxation of a bicrystal and its third vector, in our DFT code, 2 runs (180 atoms): 138 to 415 s each on 32 vCPUs (AMD EPYC, Intel Xeon).", "r²SCAN relaxation between two leads, in our DFT code, 2 runs (82 to 246 atoms): 57 to 414 s each on 32 vCPUs (AMD EPYC).", "r²SCAN transmission in our DFT code, 2 runs (122 to 366 atoms): 85 to 509 s each on one H100.", "PBEsol transmission in our DFT code, 2 runs (122 to 366 atoms): 71 to 373 s each on one H100.", "LAK transmission in our DFT code, 2 runs (122 to 366 atoms): 99 to 577 s each on one H100.", "r²SCAN transmission in our DFT code (122 atoms): 1,826 s on 32 vCPUs (Intel Xeon).", "PBEsol transmission in our DFT code (122 atoms): 525 s on 32 vCPUs (AMD EPYC).", "LAK transmission in our DFT code (122 atoms): 1,176 s on 32 vCPUs (Intel Xeon).", "r²SCAN relaxation of a bicrystal and its third vector, in our DFT code, 2 runs (60 atoms): 67 to 92 s each on 16 vCPUs (AMD EPYC, Intel Xeon)."]}